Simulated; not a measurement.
{"formula": "CoRuSe4", "space_group": "P2_1/c", "property": "orbital make-up of the electronic states", "method": {"name": "r²SCAN, with Löwdin's projections of the states", "program": "our DFT code", "known_error": "In our tests on 61 crystals, our DFT code and VASP agreed within 0.05 eV on a centre and 1 point on a share nine times in ten, but another choice of orbitals often changes a share by 10 to 60% of itself, and typically moves a centre by 0.1 eV, or by 0.3 for an early metal's d and 0.7 for a metal's p."}, "notes": ["Our DFT code projects the states on free atoms' orbitals, made orthogonal by Löwdin's method, and our own script averages over energy, so counts and shares are approximate.", "A shell's centre is the mean energy of the middle 80% of its filled states, over all its element's atoms, and its marks are the means around their 10% and 90% points. Its count includes its share of the bonds, so a formally empty shell has one too.", "Energies are from the Fermi level, and states are counted down to −12 eV, or −17 for Se 4p. A shell may have gaps between its marks, so its centre is a mean and needn't be a level. Weight in a distant band can pull a mark far out, and the centre too.", "Densities of states are of both spins, and are converged to about 5%, except beside narrow peaks and in dips. Those at the Fermi level are averaged over about 0.1 eV, so beside a steep edge they take in its tail.", "The rest of the states lies in shells that aren't named, such as most elements' outer s, or in no orbital, as between the atoms. Most metals' empty p shells aren't projected on, so their neighbours' counts and shares take in part of that weight.", "These states are calculated without spin–orbit coupling, which would split Se 4p.", "The remaining notes are on the crystal's structure and ground state.", "Without a U, r²SCAN can turn an insulating sulfide or selenide with moments into a metal, as r²SCAN did GaV₄S₈ in our tests, though most such metals had no gap in HSE06 either.", "r²SCAN can give a metal moments that are too large, or that the real one lacks, and can choose the wrong order."], "values": {"filled_shells": {"Co 3d": {"electrons_per_atom": 7.8, "centre_eV": -1.87, "lower_mark_eV": -4.2, "upper_mark_eV": -0.9}, "Ru 4d": {"electrons_per_atom": 7.2, "centre_eV": -2.49, "lower_mark_eV": -5.5, "upper_mark_eV": -1.2}, "Se 4p": {"electrons_per_atom": 4.2, "centre_eV": -4.57, "lower_mark_eV": -7.2, "upper_mark_eV": -1.9}}, "states_at_the_fermi_level_per_eV_per_atom": 0.25, "mean_states_per_eV_per_atom_in_ranges_from_the_fermi_level": {"−1.5 to 0 eV": 0.72, "−0.3 to 0 eV": 0.24, "0 to 0.3 eV": 0.24, "0 to 1.5 eV": 0.41}, "shares_at_the_fermi_level_percent": {"Se 4p": 42, "Co 3d": 32, "Ru 4d": 19, "the rest": 7}, "states_at_the_fermi_level_per_eV_per_atom_of_its_element": {"Co 3d": 0.49, "Ru 4d": 0.29, "Se 4p": 0.16}}, "structure": {"cell": {"a": 5.91, "b": 5.949, "c": 5.965, "beta": 90.54}, "sites": [["Co", "2a", 0, 0, 0], ["Ru", "2d", 0.5, 0, 0.5], ["Se", "4e", 0.1171, 0.1204, 0.617], ["Se", "4e", 0.3786, 0.6184, 0.6184]], "relaxed_in": "r²SCAN", "starting_structure": "a calculated one, made by putting other elements into a structure from the Materials Project or the Crystallography Open Database and relaxing it with the learned potential PET-OMat"}, "ground_state": {"method": "r²SCAN", "program": "our DFT code", "energy_above_hull_meV_per_atom": 22, "magnetic_order": "ferromagnetic"}, "notes_on_the_results": {"notes": ["Within 1.5 eV of the Fermi level the density of states, per eV and atom and averaged over about 0.1 eV, is highest (1.65) at −1.25 eV. It stays above half of that from −2.18 to −0.93 eV, which reaches beyond those 1.5 eV. Within 1.5 eV of the Fermi level it is lowest (0.11) at −0.75 eV."]}, "run_times": {"this_property": ["Our DFT code, r²SCAN single point with density of states (12 atoms, 6×6×6 k-mesh, 11×11×11 k-mesh for the density of states, spin-polarised): 2.0 min on 16 vCPUs (AMD EPYC)."]}}